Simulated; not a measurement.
{"capacitor": "A film of wurtzite AlN (0001), 8 cation planes thick, at the polar bulk's lattice, between Ni-ended NiAl(001) electrodes", "model": "It's a periodic stack at 0 K, which starts as one domain with abrupt, coherent interfaces, though the search may move their outermost anions. One slab of the electrode joins the film's top to the next image's bottom, which shorts the capacitor. The cell's area is 58.3 Å², each plane has 7 of the film's cations, and the electrodes are strained onto it. Unless a change is named, the film starts stoichiometric, in whole bilayers. Polarisation is counted from the flat, layered form's, so it points to the metal-polar face.", "method": "Plane-wave PAW DFT in VASP 6.6.1 at 520 eV, with 3 irreducible k-points, Gaussian smearing of 0.15 eV and no spin. For each face the learned potential PET-MAD proposed structures, from a basin-hopping search of the registry and the outermost atoms' places, at one orientation of the electrode. The whole stack's atoms and its third cell vector were then relaxed in r²SCAN+rVV10, with PET-MAD proposing the steps. Every other method is a single point on that structure. A barrier is the distance from the Fermi level to the film's band edge, extrapolated to its outermost cations along the straight line of the electrostatic potential at its middle's atoms, whose slope is the field. In a polar (001) fluorite that line is fitted with a tail from each face, which falls to 31% a plane, so its field is the one that the middle would have without the faces' distortions. r²SCAN+rVV10's edges are those of a crystal that repeats the film's middle, on a Γ-centred mesh and without spin–orbit coupling. Each other method's edges are those, moved by its difference from r²SCAN+rVV10 in the bulk. r²SCAN+rVV10, PBEsol, LDA and RPBE, whose gaps are too small, are each self-consistent in the whole stack. The values with HSE06's edges keep r²SCAN+rVV10's potential and Fermi level in the stack. The polarisation is the Berry phase of the crystal that repeats the middle, and the displacement field adds the electrons' response to the film's field, by PBEsol's optical permittivity. A layer's offset is null where it lacks a fifth or more of the bulk's anions. A contact is a pair within 1.2 times the sum of its covalent radii, and isn't a bond where anions lie between two metals.", "known_errors": "These ideal interfaces miss our marks against measured ones, which are rough, oxidised and full of defects. Our 52 barriers with HSE06's edges are a mean of 0.6 eV (28%) off, counting three that we couldn't calculate as wholly wrong, and their changes between electrodes 0.47 eV (94%), with 71% of signs right. In GaN the Fermi level always came out too near the valence band, by up to 1.2 eV. In our own tests, HSE06 in the whole stack differed from its edges alone by a mean of 0.15 eV, and by up to 0.7 (25%). An electrode twice as thick moved two stacks' barriers by up to 0.07 eV (3%), and Quantum ESPRESSO matched VASP's PBEsol barriers to a mean of 0.01 eV (under 1%). The barriers' changes on switching also miss our mark. Eight are a mean of 0.7 eV (130%) from measured ones, which is worse than guessing no change. SrRuO₃'s screening length on BaTiO₃ is 2.1 and 3.4 times two measured ones. An electrode twice as thick moved two stacks' changes by 0.05 eV (14 and 10%). Faces of nearly the same energy can have very different barriers, and the search can miss a lower one. Between HfO₂, Hf₀.₅Zr₀.₅O₂ and ZrO₂ on one electrode, beyond the usual shift between those films, 30% of the barriers differed by over 0.25 eV (14% of their mean), and the worst by 2.5 eV, which can reverse the change on switching. So such a difference may come from the face that was found, and not from the film or electrode.", "numerical_checks": "The relaxation took 10 DFT points, and left a largest force of 0.015 eV/Å. A single point with spin kept some moments, but changed the energy by under 0.005 eV a cell, which is too little to tell whether the stack is magnetic. A finer k-mesh moves PBEsol's barriers by up to 0.013 eV (0.3% of its gap), and the voltage across the film from -0.559 to -0.569 V (by 2%).", "doubts": ["The electrode is strained by up to 6.0%."], "the_film's_bulk": {"lattice": "stress-free", "atoms_in_its_cell": 4, "that_cell's_r²SCAN+rVV10_edges_A": [3.101, 3.101, 4.968], "angles_deg": [90.0, 90.0, 120.0], "gaps_eV": {"r²SCAN+rVV10": 4.93, "PBEsol": 4.22, "LDA": 4.32, "RPBE": 4.34, "TASK": 6.01, "HSE06": 5.67}, "the_polar_phase's_r²SCAN+rVV10_polarisation_across_the_film_uC_per_cm2": 135.2, "its_PBEsol_optical_permittivity": 4.7}, "the_electrodes": {"crystal": "CsCl-type NiAl", "face": "Ni-ended NiAl(001)", "r²SCAN+rVV10_bulk_a_b_c_A": [2.857, 2.857, 2.857], "principal_strains_to_fit_the_film_percent": [-5.0, -6.0], "atomic_planes": 7, "atoms_in_its_first_plane": {"Ni": 8}}, "on_switching": {"about": "The downward state is the upward one inverted. Each polarity has its own lowest interfaces, so these include any change in their bonding or registry, which a real electrode may not follow. The effective screening length is ε₀ times the barrier's change over the displacement field's, and is negative where that bonding outweighs the imperfect screening.", "either_electrode": {"electron_barrier_with_the_polarisation_pointing_away_less_towards_it_eV": {"r²SCAN+rVV10": 0.6, "PBEsol": 0.56, "LDA": 0.59, "RPBE": 0.56, "the_methods_agree_in_sign": "yes", "PBEsol_on_a_finer_k-mesh": 0.57}, "r²SCAN+rVV10_effective_screening_length_A": 0.02}}, "polarised_upwards": {"outcome": "It stays polar, with 99% of the bulk's polarisation across its middle.", "between_the_outermost_cation_planes_A": 17.42, "barriers_at_the_bottom_and_top_eV": {"HSE06's edges on r²SCAN+rVV10's line-up": {"for_electrons": [3.5, 2.9], "for_holes": [2.16, 2.75]}, "r²SCAN+rVV10": {"for_electrons": [3.4, 2.81], "for_holes": [1.51, 2.11]}, "PBEsol": {"for_electrons": [2.88, 2.32], "for_holes": [1.32, 1.88]}, "LDA": {"for_electrons": [3.01, 2.42], "for_holes": [1.3, 1.89]}, "RPBE": {"for_electrons": [2.96, 2.4], "for_holes": [1.36, 1.92]}, "PBEsol_on_a_finer_k-mesh": {"for_electrons": [2.9, 2.33], "for_holes": [1.31, 1.88]}}, "upward_field_in_the_film_MV_per_cm": {"r²SCAN+rVV10": -3.4, "PBEsol": -3.2, "LDA": -3.4, "RPBE": -3.2}, "r²SCAN+rVV10_in_the_middle": {"upward_polarisation_of_its_structure_at_no_field_uC_per_cm2": 133.6, "upward_displacement_field_uC_per_cm2": 132.2, "strain_across_the_film_percent": -0.1}, "r²SCAN+rVV10_cation_planes_from_the_bottom": {"height_A": [0.0, 2.49, 4.97, 7.45, 9.93, 12.41, 14.89, 17.42], "cations'_offset_above_their_layer's_anions_A": [0.55, 0.58, 0.58, 0.58, 0.58, 0.58, 0.58, 0.63], "that_offset_in_the_bulk_A": [0.59, 0.59, 0.59, 0.59, 0.59, 0.59, 0.59, 0.59], "states_at_the_Fermi_level_per_eV_and_cation": [0.0055, 0.0014, 0.00012, 2.2e-05, 4.8e-05, 0.00037, 0.0076, 0.015], "cations'_mean_Bader_charge_e": [2.39, 2.4, 2.4, 2.4, 2.4, 2.4, 2.39, 2.25]}, "r²SCAN+rVV10_interfaces": {"bottom": {"outermost_cations_to_the_electrode's_first_plane_A": 2.37, "that_plane's_buckling_A": 0.09, "outermost_non-metals'_heights_beyond_those_cations_A": {"N": [0.52, 0.52, 0.53, 0.53, 0.54, 0.6, 0.61]}, "contacts_from_the_film_to_the_electrode": [{"pair": "N–Ni", "per_nm2": 13.7, "shortest_and_mean_A": [1.9, 1.99]}, {"pair": "Al–Ni", "per_nm2": 15.4, "shortest_and_mean_A": [2.55, 2.77]}], "Bader_charge_of_the_electrode's_nearer_half_e_per_nm2": 2.85, "outermost_non-metals'_mean_Bader_charges_e": {"N": -2.09}, "search": "Of 192 structures relaxed on PET-MAD, no other was distinct and low enough to try in DFT."}, "top": {"outermost_cations_to_the_electrode's_first_plane_A": 2.03, "that_plane's_buckling_A": 0.2, "outermost_non-metals'_heights_beyond_those_cations_A": {"N": [-0.68, -0.66, -0.65, -0.61, -0.61, -0.58, -0.58]}, "contacts_from_the_film_to_the_electrode": [{"pair": "Al–Ni", "per_nm2": 30.9, "shortest_and_mean_A": [2.46, 2.62]}], "Bader_charge_of_the_electrode's_nearer_half_e_per_nm2": -5.17, "outermost_non-metals'_mean_Bader_charges_e": {"N": -2.36}, "search": "Of 192 structures relaxed on PET-MAD, no other was distinct and low enough to try in DFT."}}, "r²SCAN+rVV10_structure": {"formula": "N56Al80Ni32", "cell_A": [[0.0, 5.371, 0.0], [-10.852, 2.685, 0.0], [-2.033, 1.388, 31.028]], "only_these_atoms_are_printed": "those from 0.7 Å inside the outermost cations' planes to 3.7 Å outside", "atoms_x_y_z_A": "Ni -6.32 3.67 -2.41; Ni -9.08 3.68 -2.40; Ni -3.55 3.68 -2.40; Ni -1.03 1.00 -2.37; Ni -0.76 3.69 -2.36; Ni -3.77 1.01 -2.36; Ni -8.91 6.40 -2.34; Ni -6.35 6.40 -2.32; N -7.82 6.26 -0.61; N -4.72 6.26 -0.60; N -0.08 3.57 -0.54; N -1.61 0.88 -0.53; N -3.18 3.56 -0.53; N -9.36 3.56 -0.52; N -6.27 3.56 -0.52; Al -7.82 2.67 0.00; Al -9.38 5.35 0.00; Al -4.73 2.67 0.00; Al -6.27 5.34 0.00; Al -3.16 5.35 0.00; Al -0.06 5.35 0.01; Al -1.63 2.67 0.01; N -1.62 2.69 16.73; N -9.36 5.38 16.75; N -4.74 2.69 16.76; N -6.25 5.38 16.80; N -7.84 2.69 16.81; N -0.08 5.38 16.83; N -3.16 5.38 16.83; Al -0.07 3.55 17.35; Al -3.18 3.55 17.36; Al -7.81 6.26 17.40; Al -6.29 3.58 17.42; Al -4.70 6.30 17.45; Al -9.39 3.62 17.46; Al -1.62 0.95 17.47; Ni -0.18 5.13 19.32; Ni -2.98 5.13 19.33; Ni -8.31 2.42 19.42; Ni -5.69 5.10 19.45; Ni -0.20 2.38 19.51; Ni -5.65 2.39 19.51; Ni -2.95 2.37 19.51; Ni -8.35 5.08 19.52; Al -1.58 3.78 20.85; Al -9.72 6.46 20.90; Al -1.58 1.03 20.91; Al -4.28 3.77 20.91; Al -9.71 3.72 20.94; Al -4.29 6.41 20.95; Al -6.99 3.74 20.97; Al -7.01 6.44 20.97"}}, "run_times": ["r²SCAN+rVV10 relaxation of the film's bulk crystal in VASP (4 atoms): 126 s on 32 vCPUs (AMD EPYC).", "r²SCAN+rVV10, PBEsol, LDA, RPBE, TASK band edges of the film's bulk crystal in VASP (4 atoms): 22 s on 32 vCPUs (AMD EPYC).", "HSE06 band edges of the film's bulk crystal in VASP (4 atoms): 49 s on 32 vCPUs (AMD EPYC).", "r²SCAN+rVV10 Berry phases and PBEsol optical permittivity of the film's bulk crystal in VASP (4 atoms): 206 s on 32 vCPUs (Intel Xeon).", "r²SCAN+rVV10 relaxation of an electrode's bulk crystal in VASP (2 atoms): 205 s on 16 vCPUs (AMD EPYC).", "search for an interface's structure with the learned potential PET-MAD, 2 runs (112 atoms): 597 to 645 s each on 32 vCPUs (AMD EPYC).", "first relaxation of a capacitor with the learned potential PET-MAD (168 atoms): 10 s on 8 vCPUs (Intel Xeon).", "r²SCAN+rVV10 relaxation of a capacitor in VASP, with steps from PET-MAD, 2 runs (168 atoms): 1,735 to 3,159 s each on 32 vCPUs (AMD EPYC).", "r²SCAN+rVV10 single point of a capacitor in VASP, with Bader charges by critic2 (168 atoms): 1,054 s on 32 vCPUs (AMD EPYC).", "PBEsol, LDA, RPBE single points of a capacitor in VASP (168 atoms): 932 s on 32 vCPUs (AMD EPYC).", "PBEsol single point of a capacitor in VASP (168 atoms): 734 s on 32 vCPUs (AMD EPYC).", "r²SCAN+rVV10 single point of a capacitor with spin in VASP (168 atoms): 3,614 s on 32 vCPUs (AMD EPYC).", "single points of a capacitor in VASP, with no result: 1,566 s on 32 vCPUs (AMD EPYC).", "r²SCAN+rVV10 band edges and Berry phase of a crystal that repeats the film's middle in VASP (4 atoms): 61 s on 32 vCPUs (AMD EPYC)."]}